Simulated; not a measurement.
{"formula": "Mg2ScPaN4", "space_group": "P2/m", "property": "refractive index and optical absorption", "method": {"name": "r²SCAN by independent particles, moved to HSE06's gap, without excitons, local fields, phonons or spin–orbit coupling", "program": "dft", "known_error": "In our tests on 54 crystals with direct gaps over 1.2 eV, it missed the refractive index measured below the gap by 3% on average, while Abbe numbers were about a quarter too high, and absorption near the edge was often only half the measured."}, "notes": ["If p, d or f levels of Pa form a band edge, spin–orbit coupling mixes them, which can brighten a weak or forbidden transition, though not one that parity forbids. r²SCAN misplaces the f levels of Pa, so the transitions from or to them are unreliable.", "The onsets share the error of HSE06's gap. In our three tests on gaps that end in an empty f level, HSE06 without spin–orbit coupling lay 0 to 1.1 eV above the measured optical gap.", "Coordinates of k are in the reciprocal axes of the conventional cell.", "The remaining notes are on the crystal's structure and ground state.", "Few compounds of Pa have been made, so a missing competing phase is likelier than usual.", "The gap in r²SCAN is typically 20 to 30% too narrow, by our tests.", "With spin–orbit coupling a gap in r²SCAN is usually too narrow, so it needn't be nearer the real one than the gap without."], "structure": {"cell": {"a": 5.464, "b": 3.368, "c": 5.665, "beta": 108.82}, "sites": [["Mg", "1a", 0, 0, 0], ["Mg", "1f", 0, 0.5, 0.5], ["Sc", "1e", 0.5, 0.5, 0], ["Pa", "1g", 0.5, 0, 0.5], ["N", "2m", 0.2631, 0, 0.754], ["N", "2n", 0.2584, 0.5, 0.2514]], "relaxed_in": "r²SCAN", "starting_structure": "a calculated one from the Alexandria database"}, "values": {"refractive_index_at_long_wavelengths": 2.52, "electronic_permittivity": 6.37, "refractive_index_at_589_nm": 2.65, "refractive_index_at_589_nm_by_polarisation": {"nearly perpendicular to the bc plane": 2.51, "along b": 2.71, "at 9° from c": 2.72}, "birefringence_at_long_wavelengths": 0.19, "birefringence_at_589_nm": 0.21, "abbe_number": 15, "onset_of_direct_absorption_at_1_per_μm_eV": 3.23, "onset_above_band_gap_eV": 0.63, "onset_of_direct_absorption_at_10_per_μm_eV": 3.72, "direct_absorption_at_589_nm_per_μm": 0, "efficiency_of_an_ideal_solar_cell_0.5_μm_thick_by_direct_absorption_percent": 2.0}, "ground_state": {"method": "r²SCAN", "program": "dft", "energy_above_hull_meV_per_atom": 56, "magnetic_order": "none"}, "notes_on_the_results": {"notes": ["Every transition is moved up by 1.02 eV, which makes the least direct gap 3.18 eV, as in HSE06. The band gap in HSE06 is 2.60 eV, and without phonons nothing is absorbed between the two.", "The transition across r²SCAN's least direct gap, at a point near k = (0.3, 0, −0.45), is weak: its Kane energy 2|p|²/m is 0.05 eV, as a mean over polarisations. The first transition at that point whose mean Kane energy is 1 eV or more lies 2.47 eV higher.", "The polarisations' onsets lie close together: their spread, from where one reaches 1 per μm to where all do, is 0.02 eV.", "Up to 10 eV, the mean ε₂, smoothed by 0.1 eV, has peaks of 7.8 at 6.1 eV and 7.2 at 9.2 eV.", "Sunlight (AM1.5G) offers 5.0 mA/cm² above the band gap of 2.60 eV, of which a film 500 nm thick on a mirror, with no reflection at its front, absorbs 1.0 by direct transitions. With only the radiative loss of a perfect absorber with that gap, a film's efficiency would be 2.0%. With so indirect a gap a real film also absorbs with a phonon's help, as silicon does, and could be far more efficient.", "Spin–orbit coupling, which is left out, narrows the band gap by 0.28 eV, but hardly changes the least direct one."]}, "run_times": {"this_property": ["HSE06 single point with band energies (8 atoms, 96 k-points, bands at 8 k-points): 69 s on 16 vCPUs (Intel Xeon).", "r²SCAN single point with independent-particle optics (8 atoms, 168 k-points, 84-point k-mesh for the optics, 72 bands, k·p interpolation between the k-points): 41 s on 4 vCPUs (Intel Xeon).", "r²SCAN single point with independent-particle optics (8 atoms, 168 k-points, 1 k-point for the optics, 29 empty bands): 28 s on 4 vCPUs (Intel Xeon).", "Together these used 23 vCPU-minutes."]}}